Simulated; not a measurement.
{"formula": "Y2HfRh2", "space_group": "P4/mbm", "property": "relaxed structure and formation energy", "method": {"name": "r²SCAN", "program": "dft", "known_error": "On alloys and other crystals with few anions or none in our tests, it missed measured formation enthalpies by 0.05 eV per atom and volumes by 1.5% on average. Its competing phases and elements may have used any of our builds. Put on one zero, their energies agreed within 0.13 meV per atom in nine of ten, but about one magnetic run in fifty ended in another state."}, "notes": ["A learned potential took the relaxation's first steps, and DFT finished it. No distortion of lower symmetry was looked for, except any that an order of spins or orbitals brings, so the crystal may be unstable against one.", "The values with spin–orbit coupling rest on a further run, with no atom moved. All the others leave it out.", "The hull is built from a list of measured and predicted phases of these elements, in the same method. Most of those were relaxed by a learned potential and then loosely by DFT, which in a few left the potential's cell as it was.", "In our tests the cohesive energies of 22 transition metals missed by 0.4 eV per atom on average, and a compound carries its elements' errors in proportion.", "The states at the Fermi level are averaged over about 0.1 eV.", "The formation energy is relative to hcp Y (ferromagnetic in r²SCAN, unlike the real metal; the moments lower that metal by about 40 meV per Y atom), hcp Hf and fcc Rh.", "Our list of phases has no other structure of this formula, so none was compared."], "structure": {"cell": {"a": 7.049, "c": 4.346}, "sites": [["Y", "4g", 0.171, 0.671, 0], ["Hf", "2b", 0, 0, 0.5], ["Rh", "4h", 0.3599, 0.8599, 0.5]], "relaxed_in": "r²SCAN", "before_relaxation": {"source": "a calculated one from the Alexandria database", "space_group": "P4/mbm", "cell": {"a": 7.058, "c": 4.39}, "sites": [["Y", "4g", 0.1708, 0.6708, 0], ["Hf", "2b", 0, 0, 0.5], ["Rh", "4h", 0.3594, 0.8594, 0.5]]}}, "values": {"formation_energy_eV_per_atom": -0.689, "energy_above_hull_meV_per_atom": 91, "cohesive_energy_eV_per_atom": 5.79, "band_gap_eV": 0.0, "states_at_fermi_level_per_eV_per_atom": 0.74, "unenhanced_sommerfeld_coefficient_mJ_per_K2_per_mol_of_atoms": 1.75, "density_g_per_cm3": 8.64, "volume_Å3_per_atom": 21.59, "magnetic_order": "none", "formation_energy_with_spin_orbit_eV_per_atom": -0.69, "band_gap_with_spin_orbit_eV": 0.0, "states_at_fermi_level_with_spin_orbit_per_eV_per_atom": 0.74, "dimensions_of_bonding": 3, "is_polar": false, "nearest_neighbours_Å": {"Hf–Rh": 2.72, "Y–Rh": 2.88}, "neighbours": {"Y": "6 Rh (2 at 2.88 and 4 at 3.09 Å), 4 Hf at 3.40 Å and 5 Y (1 at 3.41 and 4 at 3.70 Å)", "Hf": "4 Rh at 2.72 Å and 8 Y at 3.40 Å [cuboctahedron]", "Rh": "2 Hf at 2.72 Å, 1 Rh at 2.79 Å and 6 Y (2 at 2.88 and 4 at 3.09 Å)"}, "lowest_mixture_of_other_formulas": [{"formula": "Y5Rh3", "space_group": "P4/ncc", "share_of_atoms": 0.533, "formation_energy_eV_per_atom": -0.737, "structure_is_by_analogy": true}, {"formula": "HfRh", "space_group": "Cmcm", "share_of_atoms": 0.267, "formation_energy_eV_per_atom": -0.946, "structure_is_by_analogy": true}, {"formula": "YHfRh", "space_group": "Pnma", "share_of_atoms": 0.2, "formation_energy_eV_per_atom": -0.674, "structure_is_by_analogy": true}], "energy_above_that_mixture_meV_per_atom": 91}, "notes_on_the_results": {"notes": ["No lower state came from starting with parallel or opposed spins."]}, "run_times": {"relaxation_and_ground_state": ["The learned potential PET-MAD, first guess at the structure, which DFT may not use (10 atoms): 15 s on 4 vCPUs (AMD EPYC).", "r²SCAN single point, 9 runs: from 10 s (10 atoms, 48 k-points, spin-polarised) to 68 s (10 atoms, 400 k-points) on 4 vCPUs, summing to 4.3 min.", "r²SCAN single point, 2 runs (20 atoms, 72 k-points, spin-polarised, light settings): 11 to 14 s each on 16 vCPUs (AMD EPYC).", "r²SCAN relaxation (10 atoms, 180 k-points, 6 steps): 10 s on 16 vCPUs (AMD EPYC).", "r²SCAN single point with band energies (10 atoms, 192 k-points, bands at 128 k-points): 8 s on 16 vCPUs (AMD EPYC).", "r²SCAN single point with density of states (10 atoms, 108 k-points, 864-point k-mesh for the density of states): 23 s on 4 vCPUs (AMD EPYC).", "r²SCAN+SOC single point with density of states (10 atoms, 108 k-points, 864-point k-mesh for the density of states): 19 s on 16 vCPUs (AMD EPYC).", "Together these used 36 vCPU-minutes."]}}